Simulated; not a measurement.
{"material": "Mg on InAlAs₂(001)", "family": "semiconductors under one contact", "design": {"semiconductor": "InAlAs2", "face": "(001)", "contact": "Mg"}, "name": "Mg on InAlAs₂(001)", "semiconductor": "InAlAs2", "semiconductor_face": "(001)", "contact": "Mg", "contact_structure": "hcp", "contact_space_group": "P6_3/mmc", "spin": "none, so any magnetic order is left out", "terminating_element": null, "segregated_element": null, "method": "Periodic cells of alternating semiconductor and contact, each with two interfaces and its own orientation of the contact, which takes the strain. The learned potential PET-MAD chose each cell's endings and arrangement. Our DFT code then relaxed all but the semiconductor's middle in r²SCAN (PAW, 480 eV). A barrier joins r²SCAN's Fermi level to the bulk's HSE06 band edges through the electrostatic potential in that middle, with spin–orbit coupling in the valence edge. It and the interface energy are means of the cell's two interfaces. The interface energy is against the bulk semiconductor and the strained contact, whose strain energy is the learned potential's, at the chemical potentials given, which are in the middle of any range that is left free, and against the pure element for any added atoms. That with no reservoir has each cell at the potentials that favour it least, of those that the two crystals allow with the difference between the two mixed elements held as given. A relaxation has settled once its forces are under 0.12 eV/Å and the next step promises under 0.03 eV, or once they are under 0.35 eV/Å and two steps have gained under 0.03 eV.", "check_against_measurements": {"summary": "The calculated electron barriers were compared with 84 published values, for cleanly laid metals and a few silicides on 16 semiconductors, and their difference between two semiconductors under one contact was 0.42 eV off (root mean square), or 0.38 eV without two partly finished cases. Diamond, SiC, GaN and ZnO were then set aside, as their barriers had been 0.6 to 1.2 eV off in separate checks of changing the contact, and on the other eleven it was 0.30 eV off, against 0.58 eV for predicting none, with barriers that were 0.16 eV too low on average, and nearly 0.4 eV on ZnS, ZnTe and CdTe. The difference between two contacts on one III–V crystal was worse than predicting none, and so was that between two nitrides or other such compounds on Si or Ge. On Ge, counting a later comparison, six of the seven contacts that were calculated under 0.35 eV measure 0.49 to 0.60. The ordered alloys, InAs, GaSb, AlSb, AlP, BP, BAs, BeTe, CdSe, the polar faces of CdS, compound contacts on any of these but Si and Ge, hole barriers, interface energies and the effect of changing the face are unchecked.", "properties": {"electron barrier": {"bar": "missed, with an error in a change of 0.42 eV, against a bar of 0.40 and 1.50 for predicting no change, once two partly finished cases are counted", "least_change_taken_as_resolved": "0.45 eV"}}, "failed": {"a barrier's change between two contacts on one III–V crystal": "an error in a change of 0.22 eV, against a bar of 0.40 and 0.17 for predicting no change", "a barrier's change between two nitrides or other such compounds on Si or Ge": "an error in a change of 0.36 eV, against a bar of 0.40 and 0.26 for predicting no change"}}, "notes": ["arsenic's chemical potential is against its layers as r²SCAN relaxed them, which lie much further apart than in grey arsenic", "every interface is clean and at 0 K; the search lets the outer 3 to 4 Å of each crystal mix, which for a reactive metal can take up most or all of the contact, as that may be only 11 Å thick", "the search is short and can miss the lowest arrangement, and the barriers have no image lowering or band bending", "the k-mesh is shifted to leave out the zone's centre, so states at a band's very edge aren't sampled; a negative barrier means that the Fermi level lies in the band, and its size is rough", "VASP supplied the band edges' small steps from the k-mesh to the true extrema, and the spin–orbit shift", "the two mixed elements' chemical potentials differ as the energies of formation of InAs and AlAs do, or as nearly as the contact allows", "InAlAs₂ is an ordered crystal, which stands for the alloy with equal parts"], "caution": "Some of these results are doubtful; see the notes after them.", "electron_barrier_eV": 0.24, "hole_barrier_eV": 1.12, "hse06_band_gap_eV": 1.36, "interface_energy_J_per_m2": -0.2, "interface_energy_with_no_reservoir_J_per_m2": 0.04, "values_are": "means over the cells", "cells_without_a_result": 0, "barrier_standard_error_eV": 0.11, "barrier_standard_error_is": "from the difference between a cell's two interfaces", "chemical_potentials_against_the_elements_eV": {"In": -0.37, "Al": -0.85, "As": -0.37, "Mg": 0.0}, "cells": [{"contact_face": "(0001)", "contact_strains_percent": [2.7, -4.1], "area_angstrom2": 103.6, "formula": "Al24As57In24Mg67", "electron_barrier_eV": 0.2, "hole_barrier_eV": 1.16, "interface_energy_J_per_m2": -0.33, "rough_electron_barriers_at_the_semiconductors_upper_and_lower_faces_from_the_field_in_its_middle_eV": [0.53, -0.13], "k_mesh": [4, 2, 1], "largest_force_eV_per_angstrom": 0.039, "relaxation_settled": true, "thickest_mixed_layer_angstrom": 3.9, "contact_atoms": 67, "contact_atoms_over_3.6_angstrom_from_the_semiconductors": 32, "structure_from_the_learned_potential": {"lattice_angstrom": [[4.156, 8.311, 0.0], [-8.311, 8.311, 0.0], [-2.675, 3.798, 40.38]], "species": ["Mg", "Mg", "Mg", "Mg", "Mg", "Mg", "Mg", "Mg", "Mg", "Mg", "Mg", "As", "As", "As", "As", "Mg", "Mg", "Mg", "Mg", "Mg", "Mg", "Mg", "Mg", "As", "As", "As", "In", "In", "Mg", "In", "Mg", "Mg", "In", "In", "In", "As", "As", "As", "As", "As", "As", "Al", "Al", "Al", "Al", "Al", "Al", "As", "As", "As", "As", "As", "As", "In", "In", "In", "In", "In", "In", "As", "As", "As", "As", "As", "As", "Al", "Al", "Al", "Al", "Al", "Al", "As", "As", "As", "As", "As", "As", "In", "In", "In", "In", "In", "In", "As", "As", "As", "As", "As", "As", "Al", "Al", "Al", "Al", "Al", "Al", "As", "As", "As", "As", "As", "As", "In", "In", "In", "In", "In", "In", "As", "As", "As", "As", "As", "As", "Al", "Al", "Al", "Al", "Al", "Al", "As", "As", "As", "As", "As", "As", "Mg", "Mg", "Mg", "Mg", "Mg", "Mg", "Mg", "Mg", "Mg", "As", "As", "Mg", "Mg", "Mg", "Mg", "Mg", "Mg", "Mg", "Mg", "Mg", "Mg", "Mg", "Mg", "Mg", "Mg", "Mg", "Mg", "Mg", "Mg", "Mg", "Mg", "Mg", "Mg", "Mg", "Mg", "Mg", "Mg", "Mg", "Mg", "Mg", "Mg", "Mg", "Mg", "Mg", "Mg", "Mg", "Mg"], "cartesian_positions_angstrom": [[-1.089, 2.764, -16.344], [-1.134, 8.171, -16.522], [-4.427, 7.889, -16.115], [-3.15, 10.752, -16.33], [-1.77, 13.463, -16.241], [-4.822, 13.518, -16.338], [0.526, 5.61, -16.5], [0.006, 10.972, -16.103], [-7.923, 8.194, -16.17], [-2.662, 5.368, -16.058], [-6.254, 10.89, -15.961], [0.081, 1.83, -14.183], [-3.363, 14.654, -14.288], [0.193, 8.728, -14.225], [-4.107, 9.484, -13.997], [0.063, 4.475, -13.812], [-1.647, 10.507, -13.621], [-4.859, 5.392, -13.459], [-4.306, 12.216, -13.488], [1.791, 10.691, -13.229], [2.2, 6.89, -13.879], [-2.186, 7.494, -13.668], [-6.439, 8.536, -13.026], [-2.246, 5.184, -12.342], [1.956, 4.831, -11.929], [-2.105, 12.136, -11.643], [2.083, 9.843, -10.462], [-6.132, 6.698, -10.553], [-0.292, 4.175, -10.574], [-6.293, 10.03, -10.532], [-3.85, 4.02, -10.504], [-4.353, 12.531, -10.307], [-2.082, 9.847, -10.122], [-2.076, 6.994, -10.216], [2.108, 7.002, -10.215], [-0.001, 2.104, -8.728], [0.066, 10.354, -8.614], [-4.243, 10.404, -8.643], [-4.16, 6.201, -8.717], [-4.047, 14.578, -8.697], [0.017, 6.232, -8.687], [0.026, 12.453, -7.245], [-4.196, 8.281, -7.271], [-4.128, 12.5, -7.219], [0.012, 0.037, -7.291], [0.003, 4.142, -7.269], [0.002, 8.284, -7.227], [-2.048, 12.469, -5.912], [-6.249, 8.312, -5.925], [-6.228, 12.473, -5.927], [2.098, 8.303, -5.929], [-2.06, 4.16, -5.916], [-2.104, 8.315, -5.935], [-2.078, 10.389, -4.298], [-6.233, 6.233, -4.298], [-6.233, 10.389, -4.298], [2.078, 6.233, -4.298], [2.078, 10.389, -4.298], [-2.078, 6.233, -4.298], [0.0, 10.389, -2.695], [-4.156, 6.233, -2.695], [-4.156, 10.389, -2.695], [-4.156, 14.545, -2.695], [0.0, 2.078, -2.695], [0.0, 6.233, -2.695], [0.0, 12.467, -1.348], [-4.156, 8.311, -1.348], [-4.156, 12.467, -1.348], [0.0, 0.0, -1.348], [0.0, 4.156, -1.348], [0.0, 8.311, -1.348], [-2.078, 12.467, 0.0], [-6.233, 8.311, 0.0], [-6.233, 12.467, 0.0], [2.078, 8.311, 0.0], [-2.078, 4.156, 0.0], [-2.078, 8.311, 0.0], [-2.078, 10.389, 1.603], [-6.233, 6.233, 1.603], [-6.233, 10.389, 1.603], [2.078, 6.233, 1.603], [2.078, 10.389, 1.603], [-2.078, 6.233, 1.603], [0.0, 10.389, 3.206], [-4.156, 6.233, 3.206], [-4.156, 10.389, 3.206], [-4.156, 14.545, 3.206], [0.0, 2.078, 3.206], [0.0, 6.233, 3.206], [0.0, 12.467, 4.554], [-4.156, 8.311, 4.554], [-4.156, 12.467, 4.554], [0.0, 0.0, 4.554], [0.0, 4.156, 4.554], [0.0, 8.311, 4.554], [-2.08, 12.468, 5.911], [-6.232, 8.289, 5.911], [-6.232, 12.467, 5.9], [2.08, 8.292, 5.908], [-2.079, 4.174, 5.899], [-2.082, 8.3, 5.908], [-2.076, 2.085, 7.465], [-6.233, 10.382, 7.484], [-2.106, 10.382, 7.498], [2.089, 6.216, 7.523], [-2.092, 6.235, 7.529], [-2.086, 14.532, 7.536], [0.003, 10.397, 9.056], [-0.004, 2.06, 9.071], [0.003, 6.209, 9.129], [-4.18, 10.394, 9.122], [-4.162, 6.239, 9.167], [-4.158, 14.506, 9.166], [0.017, 8.334, 10.398], [0.026, 4.103, 10.447], [-0.027, 12.43, 10.457], [0.001, 0.008, 10.441], [-4.187, 8.343, 10.498], [-4.147, 12.422, 10.541], [-2.042, 8.447, 11.799], [-2.081, 3.916, 11.83], [2.086, 8.324, 11.86], [-6.299, 8.368, 11.919], [-6.25, 12.379, 11.941], [-2.057, 12.43, 11.951], [-2.24, 6.222, 12.943], [2.251, 6.195, 13.373], [-2.241, 14.574, 13.367], [-5.659, 10.362, 13.492], [-2.478, 10.372, 13.492], [0.116, 8.656, 13.592], [-0.106, 3.705, 13.653], [-0.164, 0.574, 13.607], [0.198, 11.876, 13.68], [-0.174, 6.19, 14.643], [-4.157, 6.022, 14.78], [2.345, 10.173, 16.068], [-2.172, 7.358, 16.11], [-4.203, 15.539, 16.135], [-3.896, 10.218, 16.144], [-7.063, 10.166, 16.236], [-0.766, 10.149, 16.204], [-5.499, 12.838, 16.23], [-2.316, 12.924, 16.247], [-5.382, 7.575, 16.435], [1.111, 7.45, 16.497], [-0.296, 4.504, 16.666], [-3.369, 4.436, 16.678], [-5.472, 9.182, 18.957], [-3.778, 6.361, 19.039], [-1.959, 3.529, 19.118], [-0.322, 0.786, 18.811], [-2.709, 14.667, 18.894], [-0.977, 11.897, 18.95], [0.698, 9.181, 18.923], [2.461, 6.294, 18.885], [-4.085, 11.907, 18.816], [-2.398, 9.077, 18.719], [-0.675, 6.36, 19.016], [1.148, 3.52, 19.062], [-5.71, 10.892, 21.598], [-4.009, 8.164, 21.515], [-2.307, 5.335, 21.615], [-0.575, 2.541, 21.692], [-7.101, 8.14, 21.508], [-1.274, 13.616, 21.673], [0.397, 10.876, 21.649], [2.221, 8.093, 21.461], [-4.361, 13.687, 21.453], [-2.644, 10.867, 21.269], [-0.921, 8.066, 21.497], [0.788, 5.304, 21.65]]}, "structure_relaxed_in_r2scan": {"lattice_angstrom": [[4.156, 8.311, 0.0], [-8.311, 8.311, 0.0], [-2.712, 3.754, 40.259]], "species": ["Mg", "Mg", "Mg", "Mg", "Mg", "Mg", "Mg", "Mg", "Mg", "Mg", "Mg", "As", "As", "As", "As", "Mg", "Mg", "Mg", "Mg", "Mg", "Mg", "Mg", "Mg", "As", "As", "As", "In", "In", "Mg", "In", "Mg", "Mg", "In", "In", "In", "As", "As", "As", "As", "As", "As", "Al", "Al", "Al", "Al", "Al", "Al", "As", "As", "As", "As", "As", "As", "In", "In", "In", "In", "In", "In", "As", "As", "As", "As", "As", "As", "Al", "Al", "Al", "Al", "Al", "Al", "As", "As", "As", "As", "As", "As", "In", "In", "In", "In", "In", "In", "As", "As", "As", "As", "As", "As", "Al", "Al", "Al", "Al", "Al", "Al", "As", "As", "As", "As", "As", "As", "In", "In", "In", "In", "In", "In", "As", "As", "As", "As", "As", "As", "Al", "Al", "Al", "Al", "Al", "Al", "As", "As", "As", "As", "As", "As", "Mg", "Mg", "Mg", "Mg", "Mg", "Mg", "Mg", "Mg", "Mg", "As", "As", "Mg", "Mg", "Mg", "Mg", "Mg", "Mg", "Mg", "Mg", "Mg", "Mg", "Mg", "Mg", "Mg", "Mg", "Mg", "Mg", "Mg", "Mg", "Mg", "Mg", "Mg", "Mg", "Mg", "Mg", "Mg", "Mg", "Mg", "Mg", "Mg", "Mg", "Mg", "Mg", "Mg", "Mg", "Mg", "Mg"], "cartesian_positions_angstrom": [[-1.093, 2.769, -16.318], [-1.146, 8.176, -16.492], [-4.412, 7.948, -16.102], [-3.164, 10.773, -16.297], [-1.792, 13.506, -16.241], [-4.811, 13.535, -16.344], [0.517, 5.615, -16.508], [-0.015, 10.969, -16.096], [-7.909, 8.22, -16.149], [-2.68, 5.373, -16.065], [-6.272, 10.939, -15.986], [0.114, 1.849, -14.159], [-3.391, 14.688, -14.268], [0.172, 8.678, -14.187], [-4.085, 9.475, -13.909], [0.05, 4.492, -13.831], [-1.636, 10.49, -13.592], [-4.816, 5.373, -13.479], [-4.316, 12.223, -13.535], [1.79, 10.651, -13.289], [2.186, 6.861, -13.912], [-2.218, 7.455, -13.687], [-6.425, 8.535, -13.028], [-2.216, 5.174, -12.297], [1.957, 4.83, -11.922], [-2.094, 12.164, -11.634], [2.054, 9.817, -10.461], [-6.123, 6.733, -10.56], [-0.263, 4.177, -10.59], [-6.287, 9.974, -10.496], [-3.852, 4.033, -10.515], [-4.353, 12.497, -10.335], [-2.09, 9.854, -10.149], [-2.063, 6.988, -10.2], [2.113, 6.972, -10.19], [-0.02, 2.116, -8.706], [0.047, 10.367, -8.593], [-4.243, 10.396, -8.611], [-4.168, 6.2, -8.68], [-4.027, 14.557, -8.68], [0.027, 6.221, -8.636], [0.02, 12.461, -7.234], [-4.196, 8.28, -7.264], [-4.133, 12.488, -7.212], [0.006, 0.028, -7.306], [0.002, 4.136, -7.251], [0.004, 8.29, -7.228], [-2.056, 12.467, -5.898], [-6.256, 8.311, -5.915], [-6.23, 12.471, -5.91], [2.098, 8.304, -5.923], [-2.063, 4.158, -5.899], [-2.102, 8.311, -5.924], [-2.078, 10.389, -4.298], [-6.233, 6.233, -4.298], [-6.233, 10.389, -4.298], [2.078, 6.233, -4.298], [2.078, 10.389, -4.298], [-2.078, 6.233, -4.298], [0.0, 10.389, -2.695], [-4.156, 6.233, -2.695], [-4.156, 10.389, -2.695], [-4.156, 14.545, -2.695], [0.0, 2.078, -2.695], [0.0, 6.233, -2.695], [0.0, 12.467, -1.348], [-4.156, 8.311, -1.348], [-4.156, 12.467, -1.348], [0.0, 0.0, -1.348], [0.0, 4.156, -1.348], [0.0, 8.311, -1.348], [-2.078, 12.467, 0.0], [-6.233, 8.311, 0.0], [-6.233, 12.467, 0.0], [2.078, 8.311, 0.0], [-2.078, 4.156, 0.0], [-2.078, 8.311, 0.0], [-2.078, 10.389, 1.603], [-6.233, 6.233, 1.603], [-6.233, 10.389, 1.603], [2.078, 6.233, 1.603], [2.078, 10.389, 1.603], [-2.078, 6.233, 1.603], [0.0, 10.389, 3.206], [-4.156, 6.233, 3.206], [-4.156, 10.389, 3.206], [-4.156, 14.545, 3.206], [0.0, 2.078, 3.206], [0.0, 6.233, 3.206], [0.0, 12.467, 4.554], [-4.156, 8.311, 4.554], [-4.156, 12.467, 4.554], [0.0, 0.0, 4.554], [0.0, 4.156, 4.554], [0.0, 8.311, 4.554], [-2.08, 12.469, 5.902], [-6.232, 8.293, 5.903], [-6.232, 12.469, 5.892], [2.079, 8.296, 5.9], [-2.078, 4.176, 5.887], [-2.082, 8.302, 5.901], [-2.075, 2.091, 7.473], [-6.229, 10.386, 7.496], [-2.1, 10.383, 7.511], [2.092, 6.219, 7.531], [-2.088, 6.233, 7.536], [-2.087, 14.534, 7.545], [0.008, 10.399, 9.056], [-0.005, 2.072, 9.068], [0.004, 6.209, 9.123], [-4.176, 10.398, 9.117], [-4.16, 6.24, 9.151], [-4.16, 14.515, 9.16], [0.021, 8.331, 10.406], [0.022, 4.112, 10.466], [-0.03, 12.437, 10.464], [0.003, 0.02, 10.445], [-4.181, 8.343, 10.501], [-4.149, 12.428, 10.556], [-2.032, 8.473, 11.774], [-2.085, 3.937, 11.82], [2.091, 8.31, 11.855], [-6.291, 8.38, 11.887], [-6.254, 12.402, 11.935], [-2.059, 12.463, 11.931], [-2.235, 6.248, 12.932], [2.248, 6.196, 13.419], [-2.236, 14.605, 13.382], [-5.674, 10.37, 13.516], [-2.474, 10.397, 13.503], [0.16, 8.703, 13.643], [-0.13, 3.686, 13.709], [-0.169, 0.564, 13.65], [0.224, 11.872, 13.72], [-0.193, 6.214, 14.631], [-4.142, 6.033, 14.758], [2.344, 10.158, 16.114], [-2.175, 7.355, 16.141], [-4.204, 15.519, 16.17], [-3.903, 10.222, 16.161], [-7.068, 10.158, 16.277], [-0.771, 10.152, 16.238], [-5.53, 12.824, 16.253], [-2.317, 12.923, 16.262], [-5.391, 7.558, 16.436], [1.137, 7.428, 16.499], [-0.298, 4.51, 16.665], [-3.365, 4.453, 16.677], [-5.49, 9.189, 18.929], [-3.8, 6.363, 19.014], [-1.965, 3.506, 19.091], [-0.324, 0.772, 18.802], [-2.712, 14.656, 18.884], [-0.967, 11.883, 18.944], [0.705, 9.157, 18.913], [2.454, 6.278, 18.884], [-4.095, 11.908, 18.805], [-2.399, 9.066, 18.74], [-0.695, 6.355, 18.99], [1.148, 3.511, 19.045], [-5.705, 10.901, 21.538], [-4.002, 8.161, 21.436], [-2.327, 5.352, 21.542], [-0.55, 2.532, 21.608], [-7.081, 8.121, 21.444], [-1.28, 13.619, 21.6], [0.403, 10.879, 21.567], [2.244, 8.084, 21.394], [-4.354, 13.696, 21.402], [-2.641, 10.879, 21.208], [-0.908, 8.063, 21.422], [0.79, 5.308, 21.575]]}}, {"contact_face": "(0001)", "contact_strains_percent": [6.7, 2.6], "area_angstrom2": 86.3, "formula": "Al20As47In20Mg61", "electron_barrier_eV": 0.23, "hole_barrier_eV": 1.13, "interface_energy_J_per_m2": -0.21, "k_mesh": [6, 2, 1], "largest_force_eV_per_angstrom": 0.102, "relaxation_settled": true, "thickest_mixed_layer_angstrom": 6.8, "contact_atoms": 61, "contact_atoms_over_3.6_angstrom_from_the_semiconductors": 32, "structure_from_the_learned_potential": {"lattice_angstrom": [[4.156, 4.156, 0.0], [-12.467, 8.311, 0.0], [1.478, 1.307, 42.235]], "species": ["As", "Mg", "Mg", "Mg", "Mg", "Mg", "Mg", "Mg", "Mg", "As", "As", "As", "As", "Mg", "Mg", "Mg", "Mg", "Mg", "Mg", "As", "As", "In", "Mg", "In", "In", "In", "In", "Mg", "As", "As", "As", "As", "As", "Al", "Al", "Al", "Al", "Al", "As", "As", "As", "As", "As", "In", "In", "In", "In", "In", "As", "As", "As", "As", "As", "Al", "Al", "Al", "Al", "Al", "As", "As", "As", "As", "As", "In", "In", "In", "In", "In", "As", "As", "As", "As", "As", "Al", "Al", "Al", "Al", "Al", "As", "As", "As", "As", "As", "In", "In", "In", "In", "In", "As", "As", "As", "As", "As", "Al", "Al", "Al", "Al", "Al", "As", "As", "As", "As", "As", "Mg", "Mg", "Mg", "Mg", "Mg", "Mg", "Mg", "Mg", "Mg", "Mg", "Mg", "Mg", "Mg", "Mg", "Mg", "Mg", "Mg", "Mg", "Mg", "Mg", "Mg", "Mg", "Mg", "Mg", "Mg", "Mg", "Mg", "Mg", "Mg", "Mg", "Mg", "Mg", "Mg", "Mg", "Mg", "Mg", "Mg", "Mg", "Mg", "Mg", "Mg", "Mg", "Mg", "Mg", "Mg"], "cartesian_positions_angstrom": [[-8.459, 11.621, -16.619], [-3.468, 3.509, -16.168], [-8.227, 6.3, -15.973], [-5.218, 6.03, -15.927], [-0.536, 4.833, -15.915], [-10.477, 8.988, -15.983], [-7.144, 9.35, -15.845], [2.678, 5.112, -15.05], [-2.457, 7.402, -15.648], [0.658, 2.714, -14.93], [-4.934, 8.34, -14.557], [-2.59, 5.062, -14.161], [-8.797, 8.18, -14.067], [-10.057, 10.395, -13.091], [-4.258, 2.969, -13.246], [-0.765, 3.544, -12.878], [-8.004, 5.837, -12.749], [-6.754, 8.898, -12.586], [-4.044, 6.679, -12.674], [1.782, 5.322, -12.379], [-2.0, 8.185, -11.682], [-10.285, 9.63, -10.388], [3.573, 3.955, -10.745], [-6.101, 10.807, -10.531], [-2.031, 5.606, -10.386], [-6.21, 6.928, -10.41], [-2.134, 2.684, -10.158], [-6.222, 4.196, -9.05], [-4.149, 6.255, -8.657], [0.056, 2.018, -8.758], [-8.222, 10.355, -8.738], [-8.261, 6.203, -8.71], [-0.058, 6.319, -8.608], [-8.339, 8.298, -7.317], [-4.072, 4.199, -7.138], [-4.272, 8.331, -7.203], [-0.017, -0.04, -7.295], [0.074, 4.126, -7.328], [-10.4, 8.305, -5.944], [-6.256, 4.164, -5.936], [-6.305, 8.311, -5.9], [2.087, 4.151, -5.923], [-1.983, 4.161, -5.917], [-6.233, 10.389, -4.298], [-2.078, 6.233, -4.298], [-6.233, 6.233, -4.298], [-10.389, 10.389, -4.298], [-2.078, 2.078, -4.298], [-8.311, 6.233, -2.695], [0.0, 6.233, -2.695], [-4.156, 6.233, -2.695], [-8.311, 10.389, -2.695], [0.0, 2.078, -2.695], [-8.311, 8.311, -1.348], [-4.156, 4.156, -1.348], [-4.156, 8.311, -1.348], [0.0, 0.0, -1.348], [0.0, 4.156, -1.348], [-10.389, 8.311, 0.0], [-6.233, 4.156, 0.0], [-6.233, 8.311, 0.0], [2.078, 4.156, 0.0], [-2.078, 4.156, 0.0], [-6.233, 10.389, 1.603], [-2.078, 6.233, 1.603], [-6.233, 6.233, 1.603], [-10.389, 10.389, 1.603], [-2.078, 2.078, 1.603], [-8.311, 6.233, 3.206], [0.0, 6.233, 3.206], [-4.156, 6.233, 3.206], [-8.311, 10.389, 3.206], [0.0, 2.078, 3.206], [-8.311, 8.311, 4.554], [-4.156, 4.156, 4.554], [-4.156, 8.311, 4.554], [0.0, 0.0, 4.554], [0.0, 4.156, 4.554], [-10.386, 8.303, 5.905], [-6.235, 4.154, 5.911], [-6.23, 8.297, 5.914], [2.075, 4.147, 5.904], [-2.082, 4.157, 5.91], [-2.097, 2.071, 7.488], [-6.226, 10.381, 7.495], [-10.387, 10.381, 7.496], [-2.093, 6.237, 7.503], [-6.233, 6.222, 7.515], [-0.013, 2.057, 9.09], [-8.301, 10.376, 9.11], [-0.016, 6.232, 9.119], [-8.311, 6.217, 9.132], [-4.155, 6.22, 9.152], [0.003, 4.132, 10.418], [-8.308, 12.456, 10.448], [-8.344, 8.306, 10.455], [-4.166, 8.303, 10.489], [-4.147, 4.134, 10.489], [2.06, 4.093, 11.823], [-10.411, 8.357, 11.871], [-2.083, 8.303, 11.943], [-2.025, 4.051, 11.941], [-6.263, 8.321, 11.957], [-1.276, 1.795, 13.402], [-6.896, 10.561, 13.444], [-2.441, 6.233, 13.492], [-10.276, 10.422, 13.487], [-5.754, 6.166, 13.541], [0.082, 4.553, 13.674], [-8.382, 7.928, 13.668], [-3.972, 3.611, 13.743], [-4.318, 8.864, 13.763], [-11.732, 9.035, 15.961], [-8.525, 9.952, 16.021], [-3.844, 5.587, 16.107], [-0.574, 6.232, 16.156], [-1.522, 3.12, 16.145], [-9.388, 6.646, 16.141], [1.764, 3.976, 16.172], [-6.2, 7.752, 16.2], [-2.684, 8.66, 16.246], [-8.079, 8.075, 18.638], [-4.732, 9.042, 18.689], [-10.377, 10.357, 18.622], [-7.176, 11.273, 18.577], [-0.124, 4.41, 18.683], [-1.076, 1.199, 18.644], [-2.415, 6.753, 18.704], [-3.38, 3.545, 18.637], [-5.644, 5.895, 18.731], [-6.702, 9.374, 21.149], [-7.562, 6.207, 21.233], [-9.029, 11.77, 21.167], [-9.98, 8.439, 21.111], [1.204, 5.793, 21.203], [0.175, 2.511, 21.225], [-5.191, 3.994, 21.193], [-1.992, 4.907, 21.192], [-4.279, 7.195, 21.254], [-8.203, 8.056, 23.7], [-4.84, 9.008, 23.788], [-10.401, 10.367, 23.547], [-7.218, 11.135, 23.63], [-0.086, 4.427, 23.726], [-1.028, 1.07, 24.033], [-2.274, 6.86, 23.716], [-3.313, 3.542, 23.672], [-5.616, 5.891, 23.792]]}, "structure_relaxed_in_r2scan": {"lattice_angstrom": [[4.156, 4.156, 0.0], [-12.467, 8.311, 0.0], [1.446, 1.232, 42.256]], "species": ["As", "Mg", "Mg", "Mg", "Mg", "Mg", "Mg", "Mg", "Mg", "As", "As", "As", "As", "Mg", "Mg", "Mg", "Mg", "Mg", "Mg", "As", "As", "In", "Mg", "In", "In", "In", "In", "Mg", "As", "As", "As", "As", "As", "Al", "Al", "Al", "Al", "Al", "As", "As", "As", "As", "As", "In", "In", "In", "In", "In", "As", "As", "As", "As", "As", "Al", "Al", "Al", "Al", "Al", "As", "As", "As", "As", "As", "In", "In", "In", "In", "In", "As", "As", "As", "As", "As", "Al", "Al", "Al", "Al", "Al", "As", "As", "As", "As", "As", "In", "In", "In", "In", "In", "As", "As", "As", "As", "As", "Al", "Al", "Al", "Al", "Al", "As", "As", "As", "As", "As", "Mg", "Mg", "Mg", "Mg", "Mg", "Mg", "Mg", "Mg", "Mg", "Mg", "Mg", "Mg", "Mg", "Mg", "Mg", "Mg", "Mg", "Mg", "Mg", "Mg", "Mg", "Mg", "Mg", "Mg", "Mg", "Mg", "Mg", "Mg", "Mg", "Mg", "Mg", "Mg", "Mg", "Mg", "Mg", "Mg", "Mg", "Mg", "Mg", "Mg", "Mg", "Mg", "Mg", "Mg", "Mg"], "cartesian_positions_angstrom": [[-8.474, 11.67, -16.57], [-3.371, 3.466, -16.114], [-8.193, 6.342, -15.935], [-5.14, 5.792, -15.016], [-0.452, 4.826, -15.878], [-10.462, 9.039, -15.957], [-7.08, 9.435, -15.78], [2.626, 5.11, -14.984], [-2.453, 7.37, -15.762], [0.63, 2.678, -14.829], [-4.894, 8.412, -14.454], [-2.49, 5.151, -14.202], [-8.754, 8.289, -14.028], [-10.101, 10.395, -13.018], [-4.367, 2.901, -13.311], [-0.894, 3.47, -12.857], [-8.18, 6.056, -12.703], [-6.726, 8.939, -12.517], [-3.552, 6.965, -12.535], [1.685, 5.327, -12.346], [-1.634, 9.15, -12.31], [-10.314, 9.714, -10.277], [3.486, 4.067, -10.695], [-6.141, 10.857, -10.417], [-2.184, 5.497, -10.475], [-6.126, 7.163, -10.262], [-2.199, 2.689, -10.052], [-6.158, 4.112, -9.773], [-4.166, 6.193, -8.593], [0.02, 1.996, -8.661], [-8.22, 10.331, -8.644], [-8.227, 6.142, -8.71], [-0.178, 6.289, -8.613], [-8.291, 8.231, -7.302], [-4.186, 4.156, -7.162], [-4.203, 8.276, -7.224], [-0.024, -0.059, -7.243], [-0.027, 4.144, -7.311], [-10.378, 8.297, -5.929], [-6.281, 4.156, -5.874], [-6.26, 8.305, -5.89], [2.039, 4.149, -5.92], [-2.071, 4.149, -5.904], [-6.233, 10.389, -4.298], [-2.078, 6.233, -4.298], [-6.233, 6.233, -4.298], [-10.389, 10.389, -4.298], [-2.078, 2.078, -4.298], [-8.311, 6.233, -2.695], [0.0, 6.233, -2.695], [-4.156, 6.233, -2.695], [-8.311, 10.389, -2.695], [0.0, 2.078, -2.695], [-8.311, 8.311, -1.348], [-4.156, 4.156, -1.348], [-4.156, 8.311, -1.348], [0.0, 0.0, -1.348], [0.0, 4.156, -1.348], [-10.389, 8.311, 0.0], [-6.233, 4.156, 0.0], [-6.233, 8.311, 0.0], [2.078, 4.156, 0.0], [-2.078, 4.156, 0.0], [-6.233, 10.389, 1.603], [-2.078, 6.233, 1.603], [-6.233, 6.233, 1.603], [-10.389, 10.389, 1.603], [-2.078, 2.078, 1.603], [-8.311, 6.233, 3.206], [0.0, 6.233, 3.206], [-4.156, 6.233, 3.206], [-8.311, 10.389, 3.206], [0.0, 2.078, 3.206], [-8.311, 8.311, 4.554], [-4.156, 4.156, 4.554], [-4.156, 8.311, 4.554], [0.0, 0.0, 4.554], [0.0, 4.156, 4.554], [-10.386, 8.308, 5.894], [-6.232, 4.155, 5.898], [-6.23, 8.302, 5.902], [2.077, 4.148, 5.894], [-2.08, 4.159, 5.899], [-2.081, 2.072, 7.487], [-6.221, 10.386, 7.492], [-10.38, 10.382, 7.498], [-2.084, 6.238, 7.502], [-6.215, 6.224, 7.508], [-0.005, 2.06, 9.079], [-8.294, 10.385, 9.09], [-0.003, 6.231, 9.092], [-8.298, 6.218, 9.096], [-4.145, 6.23, 9.133], [0.013, 4.14, 10.398], [-8.298, 12.459, 10.44], [-8.318, 8.301, 10.414], [-4.149, 8.317, 10.462], [-4.14, 4.136, 10.452], [2.062, 4.105, 11.792], [-10.375, 8.354, 11.799], [-2.067, 8.328, 11.87], [-2.026, 4.068, 11.881], [-6.243, 8.344, 11.904], [-1.315, 1.798, 13.417], [-6.894, 10.595, 13.424], [-2.435, 6.277, 13.439], [-10.305, 10.402, 13.441], [-5.758, 6.172, 13.512], [0.057, 4.54, 13.671], [-8.356, 7.944, 13.661], [-3.913, 3.63, 13.769], [-4.365, 8.89, 13.812], [-11.751, 9.064, 15.922], [-8.539, 9.994, 15.998], [-3.833, 5.674, 16.079], [-0.595, 6.234, 16.142], [-1.558, 3.148, 16.144], [-9.435, 6.695, 16.153], [1.765, 3.998, 16.149], [-6.201, 7.783, 16.186], [-2.646, 8.704, 16.232], [-8.089, 8.082, 18.662], [-4.719, 9.08, 18.706], [-10.387, 10.358, 18.64], [-7.211, 11.253, 18.613], [-0.14, 4.421, 18.69], [-1.084, 1.19, 18.675], [-2.419, 6.777, 18.715], [-3.414, 3.551, 18.635], [-5.655, 5.948, 18.757], [-6.698, 9.371, 21.236], [-7.576, 6.229, 21.294], [-9.048, 11.718, 21.247], [-10.016, 8.424, 21.193], [1.212, 5.795, 21.236], [0.164, 2.468, 21.292], [-5.203, 3.986, 21.261], [-1.989, 4.937, 21.252], [-4.28, 7.221, 21.329], [-8.269, 8.081, 23.82], [-4.777, 9.011, 23.957], [-10.416, 10.356, 23.649], [-7.28, 11.092, 23.747], [-0.052, 4.413, 23.779], [-1.033, 1.001, 24.125], [-2.32, 6.867, 23.902], [-3.323, 3.508, 23.739], [-5.6, 5.91, 23.86]]}}, {"contact_face": "(10-11)", "contact_strains_percent": [-0.8, -6.4], "area_angstrom2": 51.8, "formula": "Al12As28In12Mg33", "electron_barrier_eV": 0.28, "hole_barrier_eV": 1.08, "interface_energy_J_per_m2": -0.07, "depth_of_the_deepest_atom_whose_bonding_differs_from_the_bulks_angstrom": 4.6, "k_mesh": [6, 4, 1], "largest_force_eV_per_angstrom": 0.076, "relaxation_settled": true, "thickest_mixed_layer_angstrom": 2.3, "contact_atoms": 33, "contact_atoms_over_3.6_angstrom_from_the_semiconductors": 15, "structure_from_the_learned_potential": {"lattice_angstrom": [[4.156, 4.156, 0.0], [-8.311, 4.156, 0.0], [3.242, 0.677, 38.538]], "species": ["Mg", "Mg", "Mg", "Mg", "Mg", "As", "As", "As", "Mg", "Mg", "Mg", "Mg", "Mg", "As", "As", "As", "In", "In", "In", "Al", "Al", "Al", "As", "As", "As", "In", "In", "In", "As", "As", "As", "Al", "Al", "Al", "As", "As", "As", "In", "In", "In", "As", "As", "As", "Al", "Al", "Al", "As", "As", "As", "In", "In", "In", "As", "As", "As", "Al", "Al", "Al", "As", "As", "As", "Mg", "Mg", "Mg", "Mg", "Mg", "As", "Mg", "Mg", "Mg", "Mg", "Mg", "Mg", "Mg", "Mg", "Mg", "Mg", "Mg", "Mg", "Mg", "Mg", "Mg", "Mg", "Mg", "Mg"], "cartesian_positions_angstrom": [[-2.574, 4.078, -14.748], [0.168, 2.255, -14.658], [-5.778, 4.236, -14.564], [-4.41, 7.097, -14.494], [0.05, 5.622, -14.368], [-2.262, 6.204, -13.018], [-1.929, 2.08, -12.991], [-6.202, 6.17, -12.734], [-2.068, 4.136, -11.369], [1.958, 4.296, -11.345], [-6.067, 3.895, -11.203], [0.029, 2.054, -11.204], [-4.198, 6.169, -11.086], [-8.346, 4.134, -9.643], [-0.022, 4.251, -9.696], [-4.013, 4.008, -9.578], [-2.165, 1.914, -8.447], [-1.739, 6.206, -8.509], [1.777, 1.872, -8.497], [-4.14, 4.91, -7.212], [-0.028, -0.765, -7.153], [-0.053, 3.499, -7.224], [-6.228, 4.148, -5.978], [2.038, 4.174, -5.975], [-2.093, 4.158, -5.952], [-2.078, 6.233, -4.298], [-6.233, 6.233, -4.298], [-2.078, 2.078, -4.298], [-4.156, 2.078, -2.695], [-4.156, 6.233, -2.695], [0.0, 2.078, -2.695], [-4.156, 4.156, -1.348], [0.0, 0.0, -1.348], [0.0, 4.156, -1.348], [-6.233, 4.156, 0.0], [2.078, 4.156, 0.0], [-2.078, 4.156, 0.0], [-2.078, 6.233, 1.603], [-6.233, 6.233, 1.603], [-2.078, 2.078, 1.603], [-4.156, 2.078, 3.206], [-4.156, 6.233, 3.206], [0.0, 2.078, 3.206], [-4.156, 4.156, 4.554], [0.0, 0.0, 4.554], [0.0, 4.156, 4.554], [-6.23, 4.157, 5.91], [2.083, 4.137, 5.915], [-2.087, 4.157, 5.905], [-2.084, 2.074, 7.484], [-2.115, 6.237, 7.497], [-6.212, 6.217, 7.526], [-0.025, 6.179, 9.074], [-0.001, 2.08, 9.092], [-4.14, 6.252, 9.198], [-4.198, 4.068, 10.409], [0.018, 4.131, 10.46], [-0.097, 0.084, 10.516], [-2.072, 3.898, 11.802], [-6.234, 4.313, 11.855], [1.998, 4.194, 11.976], [-2.978, 6.175, 12.377], [1.813, 2.167, 13.555], [-1.915, 2.009, 13.712], [-0.319, 4.594, 13.725], [-4.842, 3.536, 14.041], [-4.056, 6.033, 14.685], [-0.054, 2.704, 16.144], [-2.689, 4.205, 16.192], [-5.698, 5.533, 16.579], [-0.16, 5.856, 16.514], [2.498, 4.394, 16.518], [-3.011, 7.216, 16.759], [-2.055, 2.387, 18.714], [-4.832, 3.755, 18.78], [0.648, 1.028, 18.867], [0.48, 4.066, 19.052], [-2.315, 5.417, 19.115], [-5.081, 6.855, 19.205], [0.05, 6.264, 21.237], [-2.749, 7.512, 21.35], [2.773, 4.794, 21.445], [-1.491, 3.705, 21.519], [-4.395, 5.07, 21.587], [1.181, 2.255, 21.667]]}, "structure_relaxed_in_r2scan": {"lattice_angstrom": [[4.156, 4.156, 0.0], [-8.311, 4.156, 0.0], [3.195, 0.647, 38.555]], "species": ["Mg", "Mg", "Mg", "Mg", "Mg", "As", "As", "As", "Mg", "Mg", "Mg", "Mg", "Mg", "As", "As", "As", "In", "In", "In", "Al", "Al", "Al", "As", "As", "As", "In", "In", "In", "As", "As", "As", "Al", "Al", "Al", "As", "As", "As", "In", "In", "In", "As", "As", "As", "Al", "Al", "Al", "As", "As", "As", "In", "In", "In", "As", "As", "As", "Al", "Al", "Al", "As", "As", "As", "Mg", "Mg", "Mg", "Mg", "Mg", "As", "Mg", "Mg", "Mg", "Mg", "Mg", "Mg", "Mg", "Mg", "Mg", "Mg", "Mg", "Mg", "Mg", "Mg", "Mg", "Mg", "Mg", "Mg"], "cartesian_positions_angstrom": [[-2.59, 4.067, -14.709], [0.152, 2.218, -14.609], [-5.805, 4.218, -14.502], [-4.375, 7.004, -14.496], [0.029, 5.604, -14.304], [-2.257, 6.182, -12.927], [-1.94, 2.076, -12.942], [-6.195, 6.18, -12.687], [-2.086, 4.106, -11.27], [1.949, 4.296, -11.258], [-6.075, 3.906, -11.12], [0.024, 2.048, -11.159], [-4.202, 6.16, -11.018], [-8.35, 4.124, -9.608], [-0.032, 4.236, -9.618], [-4.023, 4.007, -9.502], [-2.105, 1.924, -8.5], [-1.787, 6.184, -8.55], [1.832, 1.907, -8.56], [-4.123, 4.923, -7.167], [-0.025, -0.754, -7.125], [-0.037, 3.415, -7.19], [-6.221, 4.156, -5.967], [2.03, 4.178, -5.969], [-2.064, 4.165, -5.942], [-2.078, 6.233, -4.298], [-6.233, 6.233, -4.298], [-2.078, 2.078, -4.298], [-4.156, 2.078, -2.695], [-4.156, 6.233, -2.695], [0.0, 2.078, -2.695], [-4.156, 4.156, -1.348], [0.0, 0.0, -1.348], [0.0, 4.156, -1.348], [-6.233, 4.156, 0.0], [2.078, 4.156, 0.0], [-2.078, 4.156, 0.0], [-2.078, 6.233, 1.603], [-6.233, 6.233, 1.603], [-2.078, 2.078, 1.603], [-4.156, 2.078, 3.206], [-4.156, 6.233, 3.206], [0.0, 2.078, 3.206], [-4.156, 4.156, 4.554], [0.0, 0.0, 4.554], [0.0, 4.156, 4.554], [-6.228, 4.155, 5.901], [2.083, 4.143, 5.906], [-2.085, 4.162, 5.895], [-2.072, 2.081, 7.484], [-2.108, 6.235, 7.502], [-6.202, 6.22, 7.52], [-0.013, 6.196, 9.058], [0.012, 2.08, 9.067], [-4.138, 6.257, 9.18], [-4.186, 4.078, 10.413], [0.033, 4.137, 10.429], [-0.075, 0.093, 10.51], [-2.043, 3.892, 11.752], [-6.22, 4.34, 11.838], [2.013, 4.203, 11.924], [-2.916, 6.179, 12.365], [1.852, 2.204, 13.566], [-1.918, 2.01, 13.679], [-0.333, 4.611, 13.721], [-4.922, 3.534, 14.111], [-3.978, 5.998, 14.668], [-0.041, 2.726, 16.107], [-2.708, 4.197, 16.239], [-5.673, 5.553, 16.546], [-0.177, 5.85, 16.552], [2.492, 4.409, 16.561], [-2.99, 7.235, 16.743], [-2.105, 2.406, 18.749], [-4.864, 3.76, 18.774], [0.626, 1.052, 18.856], [0.488, 4.069, 19.095], [-2.324, 5.403, 19.155], [-5.08, 6.846, 19.225], [0.017, 6.261, 21.232], [-2.787, 7.487, 21.344], [2.741, 4.764, 21.481], [-1.501, 3.696, 21.569], [-4.416, 5.045, 21.615], [1.16, 2.223, 21.688]]}}], "notes_on_the_results": {"notes": ["in cells 1, 2 and 3 the two interfaces together are rich in the semiconductor's anions, as the search could choose among a face's endings and add atoms; a real contact with fewer to draw on could have another barrier", "at electron barriers under 0.08 eV the Fermi level is inside r²SCAN's own conduction band, whose electrons may hold the barrier up", "in all of its cells the two crystals have mixed, so the interface isn't abrupt: the barrier there is that of the mixed layer found, and not of the contact's own crystal and face, and the interface energy includes the heat of that reaction, as far as this thin cell and short search let it go", "the search could add or remove atoms at the chemical potentials given, as if from a reservoir, and the interface energy includes what that gained; had the two crystals been their only source, with pure elements left over or the alloy's proportions shifted, the same cells would give 0.04 J/m², or less if those elements reacted in turn", "along (001) this ordered alloy is a stack of pure planes, and the search tried only three of each face's four endings, so which parent compound's layer meets the contact, and a surplus of up to a plane, may come from that limit or from only a slight preference"]}, "run_times": ["structure search with the learned potential PET-MAD, 3 runs (85 to 172 atoms): 487 to 864 s each on 16 vCPUs (AMD EPYC).", "r²SCAN relaxation in our DFT code, 3 runs (85 to 172 atoms): 64 to 544 s each on 16 vCPUs (AMD EPYC, Intel Xeon).", "r²SCAN single point in our DFT code (172 atoms): 969 s on 16 vCPUs (AMD EPYC).", "r²SCAN single point in our DFT code, 2 runs (85 to 148 atoms): 156 to 218 s each on 16 vCPUs (Intel Xeon)."]}